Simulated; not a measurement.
{"formula": "C4H7GaO8", "space_group": "Ibam", "property": "Bader charges", "method": {"name": "r²SCAN+rVV10, with Bader's analysis of the density", "program": "our DFT code", "known_error": "In our tests on over 100 crystals, our DFT code's and VASP's mean charges of an element differed by 0.01 e in the median, and by about 0.3 e at most, in perchlorates, where our DFT code's match a calculation with all the electrons."}, "notes": ["Sites are numbered by element in the order of the structure's list, and are given only where an element's atoms differ by 0.05 e or more.", "A Bader charge is not an oxidation state: in a salt it's usually smaller, and in an alloy it also counts how the atoms share the space.", "Our own script averages the atoms' charges, and gives any maximum of the density on a bond between two like atoms of a non-metal or metalloid to those atoms.", "The remaining notes are on the crystal's structure and ground state.", "The gap in r²SCAN+rVV10 is typically 20 to 30% too narrow, by our tests."], "values": {"mean_charges_e": {"Ga": 2.06, "H": 0.49, "C": 1.13, "O": -1.25}, "charges_of_unlike_sites_e": {"H1": 0.65, "H2": 0.61, "H3": 0.11, "H4": 0.67, "C1": 0.51, "C2": 1.76, "O1": -1.21, "O2": -1.32, "O3": -1.23, "O4": -1.26, "O5": -1.26}, "mean_basin_volumes_Å3": {"Ga": 6.9, "H": 2.9, "C": 5.6, "O": 16.1}}, "structure": {"cell": {"a": 8.543, "b": 10.791, "c": 15.995}, "sites": [["Ga", "8h", 0, 0, 0.0908], ["H", "8j", 0.2101, 0.11, 0], ["H", "16k", 0.1003, 0.2859, 0.4531], ["H", "16k", 0.1221, 0.4411, 0.3151], ["H", "16k", 0.1484, 0.1735, 0.1754], ["C", "16k", 0.2299, 0.4896, 0.2976], ["C", "16k", 0.2364, 0.384, 0.16], ["O", "8j", 0.1067, 0.6572, 0], ["O", "8j", 0.0983, 0.0842, 0], ["O", "16k", 0.1362, 0.0785, 0.1781], ["O", "16k", 0.1323, 0.3088, 0.1785], ["O", "16k", 0.149, 0.1367, 0.3889]], "relaxed_in": "r²SCAN+rVV10", "starting_structure": "a measured one from the Crystallography Open Database"}, "ground_state": {"method": "r²SCAN+rVV10", "program": "our DFT code", "energy_above_hull_meV_per_atom": 104, "magnetic_order": "none"}, "notes_on_the_results": {"notes": ["The basins leave out 3% of the cell, where the density is under 0.001 electrons per bohr³."]}, "run_times": {"this_property": ["Our DFT code, r²SCAN+rVV10 single point with Bader charges (80 atoms, 72 k-points): 35 s on 16 vCPUs (AMD EPYC)."]}}